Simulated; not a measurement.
{"formula": "ScAl7N8", "space_group": "Cm", "property": "point defect", "of": {"defect": "Cr on Sc's site"}, "method": {"name": "HSE06 supercell at one k-point, with the atoms relaxed from where r²SCAN left them after a search in PBEsol, and corrected for its size, with r²SCAN's changes of energy in a larger supercell of 128 atoms", "program": "VASP 6.6.1, with our DFT code for the band gap and the permittivities, and pydefect 0.10.1 for the correction", "known_error": "Twelve levels of V to Ni in five semiconductors, none an oxide or halide, lay 0.2 eV too near the valence band on average and up to 0.75; those tests had no larger supercell and no relaxation in the hybrid."}, "notes": ["Charges from +3 to −3 were calculated, in a supercell of 64 atoms whose images lie 9.8 Å apart. There, at one mean-value k-point, away from Γ, VASP relaxed 43 defect structures with PBEsol, and then, with r²SCAN, the best at each charge that the defect held. A relaxation stops, often at its first step in the second functional, once it is predicted to gain under 4 meV more in the first or 8 meV in the second, and that gain is counted. One that runs out of steps may have up to 50 meV left. The size correction (after Kumagai and Oba) uses a static permittivity of 8.4 to 10.0 by axis.", "Only the nearest neighbours are listed, so longer bonds may be left out.", "The remaining notes are on the crystal's structure and ground state.", "The gap in r²SCAN is typically 20 to 30% too narrow, by our tests."], "caution": "Some of these results are doubtful; see the notes after them.", "values": {"host_band_gap_eV": 5.38, "stable_charges": [2, 1, 0, -1, -2], "transition_levels": [{"charges": "+2/+1", "above_valence_band_eV": 0.47, "below_conduction_band_eV": 4.91}, {"charges": "+1/0", "above_valence_band_eV": 2.84, "below_conduction_band_eV": 2.54}, {"charges": "0/-1", "above_valence_band_eV": 3.87, "below_conduction_band_eV": 1.51}, {"charges": "-1/-2", "above_valence_band_eV": 5.2, "below_conduction_band_eV": 0.18}], "capture_of_a_carrier": {"charge_before": 0, "captures": "hole", "zero_phonon_line_eV": 2.84, "relaxation_energy_eV": 0.84, "mean_phonon_energy_meV": 84, "huang_rhys_factor": 10.0, "classical_barrier_to_nonradiative_capture_eV": 1.17, "emission_peak_if_radiative_eV": 1.99, "emission_width_at_300_K_eV": 0.65}}, "structure": {"cell": {"a": 10.037, "b": 6.321, "c": 7.426, "beta": 132.42}, "sites": [["Sc", "2a", 0, 0, 0], ["Al", "2a", 0.0914, 0, 0.6677], ["Al", "2a", 0.5068, 0, 0.0055], ["Al", "2a", 0.5827, 0, 0.6645], ["Al", "4b", 0.2544, 0.253, 0.5017], ["Al", "4b", 0.3413, 0.2476, 0.1728], ["N", "2a", 0.2063, 0, 1.0004], ["N", "2a", 0.2828, 0, 0.6683], ["N", "2a", 0.7004, 0, 0.0034], ["N", "2a", 0.762, 0, 0.6476], ["N", "4b", 0.0329, 0.2643, 0.1804], ["N", "4b", 0.4455, 0.2523, 0.5033]], "relaxed_in": "r²SCAN", "starting_structure": "an ordered model of a disordered alloy, made by putting other elements into a structure from the Materials Project or the Crystallography Open Database and relaxing it with the learned potential PET-OMat"}, "ground_state": {"method": "r²SCAN", "program": "our DFT code", "energy_above_hull_meV_per_atom": 84, "magnetic_order": "none"}, "notes_on_the_results": {"notes": ["VASP then relaxed the perfect cell and seven of the defect's structures in HSE06, on the same lattice. The perfect cell's atoms moved by up to 0.01 Å, which gained 0.00 eV, and the defect's structures were given the same moves beforehand. The valence-band top is the perfect cell's highest level, moved by r²SCAN's step from its k-point to the true top. The gap of 5.38 eV is HSE06's by our DFT code on r²SCAN's structure, plus the 0.03 eV by which relaxing widened it at the cell's k-point.", "With r²SCAN, VASP also relaxed the states that are stable or nearly so in a larger supercell, of 128 atoms whose images lie 11.9 Å apart, and corrected them likewise. That changed their energies by +0.01 eV at +3, +0.01 eV at +2, 0.00 eV at +1, 0.00 eV at 0, −0.03 eV at −1 and −0.04 eV at −2. HSE06 wasn't run in that cell, and its energies at those charges are given the same changes.", "As the Fermi level rises through the gap, the defect's charge goes from +2 to +1, then 0, then −1, then −2. (+2/+1) lies 0.47 eV above the valence-band top and 4.91 eV below the conduction-band bottom. (+1/0) lies 2.84 eV above the valence-band top and 2.54 eV below the conduction-band bottom. (0/−1) lies 3.87 eV above the valence-band top and 1.51 eV below the conduction-band bottom. (−1/−2) lies 5.20 eV above the valence-band top and 0.18 eV below the conduction-band bottom.", "Counting from the valence-band top, the study from r²SCAN's energies, in HSE06's gap of 5.35 eV on r²SCAN's structure, has (+3/+2) at 0.46 eV; (+2/+1) at 0.92 eV; (+1/0) at 3.19 eV; (0/−1) at 4.15 eV; (−1/−2) at 5.18 eV.", "At a charge of +2, with one unpaired electron and 86% of the atoms' spin on one Cr, it has 4 N at 1.78 to 1.81 Å, where Sc had 4 N at 2.02 to 2.06 Å. At a charge of +1, with two unpaired electrons and 92% of the atoms' spin on one Cr, it has 4 N at 1.85 to 1.89 Å, where Sc had 4 N at 2.02 to 2.06 Å. At a charge of 0, with three unpaired electrons and 96% of the atoms' spin on one Cr, it has 4 N at 1.94 to 1.97 Å, where Sc had 4 N at 2.02 to 2.06 Å. At a charge of −1, with four unpaired electrons and 97% of the atoms' spin on one Cr, it has 4 N at 2.02 to 2.07 Å, where Sc had 4 N at 2.02 to 2.06 Å. At a charge of −2, with five unpaired electrons and 96% of the atoms' spin on one Cr, it has 4 N at 2.10 to 2.14 Å, where Sc had 4 N at 2.02 to 2.06 Å.", "The defect's own relaxation in HSE06 gained 0.02 eV at +3, 0.02 eV at +2, 0.01 eV at +1, 0.01 eV at 0, 0.02 eV at −1, 0.02 eV at −2 and 0.02 eV at −3.", "At a charge of 0 the defect can capture a hole from the valence-band top, which frees 2.84 eV. The atoms then move, by 1.0 amu^½ Å in mass-weighted distance, and give 0.84 eV to phonons, so the emission peaks at 1.99 eV. Of that relaxation, 0.24 eV is the correction for the cell's size, mostly for the ions' polarisation beyond it. The motion and its forces are only those within the cell. By the forces that set off that motion, the phonons' mean energy is 84 meV, and so the Huang–Rhys factor is 10. That makes the band 0.63 eV wide at half its height in the cold, and 0.65 eV at 300 K. The two states' parabolas cross 1.2 eV up, which is the classical barrier to capture without light. Any error in HSE06's gap passes into these energies. Stiff modes rule the phonons' mean energy, so the Huang–Rhys factor is a lower bound. This isn't the light of a transition within Cr's own d or f shells, which wasn't calculated. In our one test, HSE06 put the emission of C in GaN 0.6 eV too low.", "At a charge of +1 at least one starting structure didn't settle, or rearranged the whole cell, and is left out. Where Cr has a partly filled d or f shell, its levels are less sure, since its starting structures and spins are r²SCAN's, and a hybrid too can misplace such a shell. That near the conduction-band bottom, and at so high a charge, (−1/−2) may not lie in the gap at all, given the error of the correction for the cell's size.", "HSE06 often makes so wide a gap too narrow, by a few tenths of an eV or, in the widest, by over 2 eV, so levels may lie further from one edge or both than is given, and one just inside the true gap may be missed."]}, "run_times": {"this_property": ["Our DFT code, r²SCAN single point (16 atoms, 63 k-points): 8 s on 4 vCPUs (AMD EPYC).", "Our DFT code, HSE06 single point with band energies (16 atoms, 32 k-points, bands at 3 k-points): 47 s on 16 vCPUs (AMD EPYC).", "Our DFT code, r²SCAN single point with band energies (16 atoms, 108 k-points, bands at 4 k-points): 12 s on 4 vCPUs (AMD EPYC).", "Our DFT code, r²SCAN DFPT Γ-point phonons, permittivity and Born charges with their ground state (16 atoms, 63 k-points, 63-point k-mesh for the density and further k-points of its own for the field's response): 95 s on 16 vCPUs (Intel Xeon).", "pydefect, finite-size charge corrections, 56 runs: 1 to 3 s each on 4 vCPUs, summing to 1.9 min.", "Its runs, timed or not, include those on the perfect crystal, and the semilocal search for the defect's structures."]}}